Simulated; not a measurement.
{"formula": "K2CaV2O7", "space_group": "P-1", "property": "band gap", "method": {"name": "HSE06, without phonons or spin–orbit coupling, but for the values that name the coupling", "program": "dft"}, "notes": ["HSE06's band edges were sought on its k-mesh, at points where the ground state's bands lie at or near their edges, and where its own levels pointed to a narrower gap. So a place that symmetry doesn't fix is usually taken from those bands, and is only rough.", "Coordinates of k are in the reciprocal axes of the conventional cell."], "structure": {"cell": {"a": 5.799, "b": 7.148, "c": 10.433, "alpha": 99.64, "beta": 105.84, "gamma": 106.34}, "sites": [["K", "2i", 0.0775, 0.2225, 0.448], ["K", "2i", 0.3701, 0.109, 0.2112], ["Ca", "2i", 0.2792, 0.2718, 0.858], ["V", "2i", 0.1253, 0.7172, 0.8966], ["V", "2i", 0.2985, 0.7003, 0.3602], ["O", "2i", 0.0248, 0.7535, 0.0309], ["O", "2i", 0.0984, 0.8343, 0.3336], ["O", "2i", 0.1356, 0.442, 0.2535], ["O", "2i", 0.2211, 0.9373, 0.8557], ["O", "2i", 0.3724, 0.6859, 0.5232], ["O", "2i", 0.3732, 0.6266, 0.9287], ["O", "2i", 0.4379, 0.1969, 0.679]], "relaxed_in": "r²SCAN", "starting_structure": "a calculated one from the Materials Cloud three-dimensional crystals database, as copied in the data set Massive Atomic Diversity"}, "values": {"band_gap_eV": 5.04, "gap_type": "indirect", "valence_top_at": "zone-boundary point k = (0, 0.5, −0.5)", "conduction_bottom_at": "near k = (0.31, 0.19, −0.06)", "least_direct_gap_eV": 5.08, "least_direct_gap_at": "zone-boundary point k = (0, 0.5, −0.5)", "band_gap_with_spin_orbit_eV": 5.03}, "ground_state": {"method": "r²SCAN", "program": "dft", "energy_above_hull_meV_per_atom": 0, "band_gap_eV": 3.8, "magnetic_order": "none"}, "notes_on_the_results": {"notes": ["The gap with spin–orbit coupling is HSE06's, less the 0.01 eV that the coupling takes from the gap in r²SCAN on this structure."], "on_the_method": {"known_error": "In our tests on 35 oxides of early transition metals to which it gave over 4 eV, HSE06's gap was always wider than the measured one, mostly an edge of absorption, by 1.0 eV on average."}}, "run_times": {"this_property": ["HSE06 single point with band energies (24 atoms, 18 k-points, bands at 8 k-points): 38 s on 16 vCPUs (AMD EPYC).", "r²SCAN+SOC single point with band energies (24 atoms, 24 k-points, with a search for the band edges over many further k-points): 28 s on 16 vCPUs (AMD EPYC).", "Together these used 18 vCPU-minutes.", "Of these, the runs added for a study of the band edges with spin–orbit coupling (methods run: r²SCAN+SOC) used 7.5 vCPU-minutes.", "A calculation may also rest on runs that weren't added for it."]}}